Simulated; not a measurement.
{"formula": "SbSe2", "space_group": "P-3m1", "property": "electric field gradients and quadrupole couplings", "method": {"name": "r²SCAN+rVV10", "program": "dft", "known_error": "In our tests on 74 crystals, 83 quadrupole couplings of various elements lay typically 10% from the measured ones, and within 25% four times in five, though small ones can be far off."}, "notes": ["The gradients are for atoms at rest. Vzz is the tensor's principal value of largest size. A coupling is the size of eQVzz/h, for the isotope's tabulated quadrupole moment Q (Stone, IAEA, INDC(NDS)-0833, 2021).", "Spin–orbit coupling is left out, which can move the gradients at and beside Sb. In our tests it moved some heavy elements' by next to nothing, and Bi's in Bi₂Se₃ by over half."], "caution": "Some of these results are doubtful; see the notes after them.", "structure": {"cell": {"a": 3.845, "c": 6.219}, "sites": [["Sb", "1a", 0, 0, 0], ["Se", "2d", "1/3", "2/3", 0.2679]], "relaxed_in": "r²SCAN+rVV10", "starting_structure": "a calculated one from the Alexandria database"}, "values": {"sites": {"Sb": {"Vzz_1e21_V_per_m2": 2.25, "asymmetry": 0.0, "Vzz_axis": "along c", "isotope": "121Sb", "quadrupole_coupling_size_MHz": 29.5, "highest_NQR_line_MHz": 8.86}, "Se": {"Vzz_1e21_V_per_m2": 0.95, "asymmetry": 0.0}}}, "ground_state": {"method": "r²SCAN+rVV10", "program": "dft", "energy_above_hull_meV_per_atom": 57, "magnetic_order": "none"}, "notes_on_the_results": {"notes": ["By Löwdin's projections, Sb's p orbital along the axis of Vzz holds 0.83 electrons, and the two across it 0.86 each on average. These counts move charge from anions to cations, so they compare only between sites with like neighbours, and to about 0.03 electron. In our tests an imbalance of under 0.2 electron followed the gradient poorly.", "At Se, a coarser mesh of k-points may change the gradient by up to a quarter, or by 0.04 × 10²¹ V/m² where it is small.", "The remaining notes are on the crystal's structure and ground state.", "The crystal lies 57 meV per atom above another structure of this formula, one built by analogy with a form of BiSe₂, in space group C2/m."]}, "run_times": {"this_property": ["r²SCAN+rVV10 single point with electric field gradients, 2 runs (3 atoms): 8 s (5,733 k-points) and 16 s (15,138 k-points) on 16 vCPUs (AMD EPYC).", "r²SCAN+rVV10 single point (3 atoms, 3,179 k-points): 20 s on 4 vCPUs (AMD EPYC).", "Together these used 7.7 vCPU-minutes."]}}